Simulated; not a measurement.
{"formula": "WO3", "space_group": "Cmcm", "property": "large polarons", "method": {"name": "r²SCAN, by Fröhlich's model and Feynman's solution of it, from the band masses, the Born charges and the vibrations at Γ", "program": "dft", "known_error": "In our tests on six simple semiconductors and halides, the electrons' coupling lay within 20% of the value that follows from measurements in five (listed by Devreese, arXiv:cond-mat/0004497) and was half of it in CuCl (whose measured phonon we took from memory), and holes, edges of d or f bands and compounds of Pb, Bi or Po weren't tested."}, "notes": ["Spin–orbit coupling is left out. Where an edge is made of the levels of W, other than s levels, it can change that carrier's mass severalfold, and the other values change with the mass.", "Masses are in electron masses, at the polar phonons' energy from each band edge, and α is the Fröhlich coupling. The model leaves out short-range forces, which can trap a carrier whatever its α.", "Here k is in the reciprocal vectors of the cell that is given.", "The remaining notes are on the crystal's structure and ground state.", "The gap in r²SCAN is typically 20 to 30% too narrow, by our tests.", "With spin–orbit coupling a gap in r²SCAN is usually too narrow, so it needn't be nearer the real one than the gap without."], "structure": {"cell": {"a": 5.469, "b": 5.505, "c": 7.431}, "sites": [["W", "4c", 0, 0.0637, 0.25], ["O", "4a", 0, 0, 0], ["O", "8g", 0.2526, 0.7699, 0.25]], "relaxed_in": "r²SCAN", "starting_structure": "a calculated one from the Materials Project"}, "values": {"electron_frohlich_coupling": 1.8, "electron_polaron_binding_meV": 144, "electron_polaron_mass_m_e": null, "hole_frohlich_coupling": 3.69, "hole_polaron_binding_meV": 304, "hole_polaron_mass_m_e": null, "mean_longitudinal_polar_phonon_meV": 79}, "ground_state": {"method": "r²SCAN", "program": "dft", "energy_above_hull_meV_per_atom": 0, "magnetic_order": "none"}, "notes_on_the_results": {"notes": ["ε∞ is 5.10 and ε₀ is 69.8, and 1/ε∞ − 1/ε₀, as a mean over directions, is 0.169. The longitudinal polar modes that screen most lie between 32 and 122 meV. One mean stands for them only roughly.", "Electrons, at Γ: the conductivity mass is 0.48, and α uses ⟨√m⟩² = 0.62. Summed over the polar modes, α is 1.80, and with a mean phonon of 78 meV the length √(ħ/2mω) is 8.9 Å. The polaron is bound by 144 meV, and its mass is 0.91. With the band's anisotropy, the coupling adds to the polaron's mass, to first order, as α = 3.27 would in a round band. By direction and band, the masses run from about 0.23 to 9.5 or more, so one mass stands for them only roughly. The band is no ellipsoid, and by a rough estimate its warping could change the polaron's mass by over a fifth. So the polaron's mass counts as no value.", "Holes, at the zone-boundary point k = (0, 1, 0): the conductivity mass is 1.9, and α uses ⟨√m⟩² = 2.6, over 2 bands. Summed over the polar modes, α is 3.69, and with a mean phonon of 78 meV the length √(ħ/2mω) is 4.4 Å. The polaron is bound by 304 meV, and its mass is 9.1. With the band's anisotropy, the coupling adds to the polaron's mass, to first order, as α = 6.76 would in a round band. The bands' mixing, which is left out, would make the polaron heavier. By direction and band, the masses run from about 0.89 to 54 or more, so one mass stands for them only roughly. The polaron's mass counts as no value, since at so strong a coupling it rises steeply with any error in α, and the carrier may trap itself. Many carriers would lie further from the edge than the band was followed, so the conductivity mass and the polaron's mass are rough. At 0.81 Å⁻¹ from this edge the band is still within 0.02 eV of it, so these carriers' values are rough. By another interpolation of the bands, summed over the whole zone with any other valleys, the conductivity mass is about 1.7 instead.", "Each band within 0.12 eV of an edge is calculated out to 0.4 Å⁻¹ from it, and interpolated smoothly between the calculated directions. The conductivity mass is from the carriers' mean squared speed in those bands, by Boltzmann's weights. Their kT is set to two fifths of the phonons' energy, so that a parabolic band's current would be carried at that energy.", "For the coupling and the range of masses, a band is taken as a parabola in each direction, which understates α and the polaron's mass where it flattens further out. Where it doesn't reach the phonons' energy, the parabola is fitted where it comes nearest to that, and is rough. In the coupling, a split-off band counts by its Boltzmann factor at 300 K, or is left out if it's over 0.04 eV away and flat in some direction. A polaron's mass is the conductivity mass times the factor that Feynman's whole solution gives for the ellipsoid that best fits its band."]}, "run_times": {"this_property": ["r²SCAN DFPT Γ-point phonons, permittivity and Born charges with their ground state (8 atoms, 128 k-points, further k-points of its own for the field's response): 24 s on 16 vCPUs (AMD EPYC).", "r²SCAN DFPT Γ-point phonons with their ground state (8 atoms, 512 k-points): 24 s on 16 vCPUs (AMD EPYC).", "r²SCAN single point with band energies, 3 runs (8 atoms, 72 k-points): from 7 s (bands at 56 k-points) to 18 s (bands at 169 k-points) on 4 vCPUs, summing to 33 s.", "Together these used 15 vCPU-minutes."]}}